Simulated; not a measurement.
{"formula": "MgIrP", "space_group": "Pnma", "property": "orbital make-up of the electronic states", "method": {"name": "r²SCAN, with Löwdin's projections of the states", "program": "our DFT code", "known_error": "In our tests on 61 crystals, our DFT code and VASP agreed within 0.05 eV on a centre and 1 point on a share nine times in ten, but another choice of orbitals often changes a share by 10 to 60% of itself, and typically moves a centre by 0.1 eV, or by 0.3 for an early metal's d and 0.7 for a metal's p."}, "notes": ["Our DFT code projects the states on free atoms' orbitals, made orthogonal by Löwdin's method, and our own script averages over energy, so counts and shares are approximate.", "A shell's centre is the mean energy of the middle 80% of its filled states, over all its element's atoms, and its marks are the means around their 10% and 90% points. Its count includes its share of the bonds, so a formally empty shell has one too.", "Energies are from the Fermi level, and states are counted down to −12 eV, or −17 for P 3p. A shell may have gaps between its marks, so its centre is a mean and needn't be a level. Weight in a distant band can pull a mark far out, and the centre too.", "Densities of states are of both spins, and are converged to about 5%, except beside narrow peaks and in dips. Those at the Fermi level are averaged over about 0.1 eV, so beside a steep edge they take in its tail.", "The rest of the states lies in shells that aren't named, such as most elements' outer s, or in no orbital, as between the atoms. Most metals' empty p shells aren't projected on, so their neighbours' counts and shares take in part of that weight.", "These states are calculated without spin–orbit coupling, which would split Ir 5d."], "values": {"filled_shells": {"Ir 5d": {"electrons_per_atom": 8.1, "centre_eV": -3.96, "lower_mark_eV": -6.8, "upper_mark_eV": -1.6}, "P 3p": {"electrons_per_atom": 3.9, "centre_eV": -5.85, "lower_mark_eV": -8.0, "upper_mark_eV": -1.6}}, "states_at_the_fermi_level_per_eV_per_atom": 0.26, "mean_states_per_eV_per_atom_in_ranges_from_the_fermi_level": {"−1.5 to 0 eV": 0.33, "−0.3 to 0 eV": 0.23, "0 to 0.3 eV": 0.33, "0 to 1.5 eV": 0.4}, "shares_at_the_fermi_level_percent": {"Ir 5d": 46, "P 3p": 34, "the rest": 20}, "states_at_the_fermi_level_per_eV_per_atom_of_its_element": {"Ir 5d": 0.35, "P 3p": 0.26}}, "structure": {"cell": {"a": 6.392, "b": 3.882, "c": 7.158}, "sites": [["Mg", "4c", 0.0188, 0.25, 0.1712], ["Ir", "4c", 0.1593, 0.25, 0.5644], ["P", "4c", 0.2915, 0.25, 0.8703]], "relaxed_in": "r²SCAN", "starting_structure": "a calculated one from the Open Quantum Materials Database"}, "ground_state": {"method": "r²SCAN", "program": "our DFT code", "energy_above_hull_meV_per_atom": 22, "magnetic_order": "none"}, "notes_on_the_results": {"notes": ["Within 1.5 eV of the Fermi level the density of states, per eV and atom and averaged over about 0.1 eV, is highest (0.54) at −1.20 eV. Within 1.5 eV of the Fermi level it is lowest (0.19) at −0.50 eV."]}, "run_times": {"this_property": ["Our DFT code, r²SCAN single point with density of states (12 atoms, 270 k-points, 1,683-point k-mesh for the density of states): 35 s on 16 vCPUs (Intel Xeon)."]}}